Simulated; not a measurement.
{"formula": "PtS", "space_group": "P4_2/m", "property": "point defect", "of": {"defect": "P on S's site"}, "method": {"name": "r²SCAN supercell at one k-point, searched from several starting structures in PBEsol, corrected for its size, and set against HSE06's band edges", "program": "VASP 6.6.1, with our DFT code for the band edges and the permittivity, and pydefect 0.10.1 for the correction", "known_error": "Twenty-four acceptors' levels were 0.26 eV from measured ones on average, and mostly too deep; formation energies were 0.5 eV off for Schottky and Frenkel pairs, nearly all in halides, and a like calculation of neutral oxygen vacancies was 0.8 eV off."}, "notes": ["This method can miss carriers that trap themselves on low-spin Co in its oxides, so it may miss one on Pt here, and a shallow level may in truth be deep.", "Only the nearest neighbours are listed, so longer bonds may be left out.", "The remaining notes are on the crystal's structure and ground state.", "A real form can lie above another if it is made at high pressure or temperature. DFT can also misrank two forms, as r²SCAN puts rutile above anatase, and hcp Co above bcc."], "caution": "Some of these results are doubtful; see the notes after them.", "values": {"host_band_gap_eV": 1.25, "stable_charges": [0, -1], "transition_levels": [{"charges": "0/-1", "above_valence_band_eV": 0.06, "below_conduction_band_eV": 1.2, "kind": "shallow acceptor"}], "formation_energy_with_fermi_level_at_valence_band_top_eV": {"0": 1.32, "-1": 1.38}, "formation_energy_with_fermi_level_in_mid_gap_eV": 0.75, "growth_for_these_energies": {"favours_the_defect": "most", "chemical_potentials_from_elements_at_0_K_eV": {"P": -1.1, "S": -0.84}, "in_equilibrium_with": ["solid Pt₅P₂ from the Materials Project", "solid PtP₂ from the Materials Project"]}}, "structure": {"cell": {"a": 6.45, "c": 6.616}, "sites": [["Pt", "2c", 0, 0.5, 0], ["Pt", "2e", 0, 0, 0.25], ["Pt", "4j", 0.4709, 0.2556, 0], ["S", "8k", 0.1937, 0.3072, 0.2269]], "relaxed_in": "r²SCAN", "starting_structure": "a calculated one from the Materials Project"}, "ground_state": {"method": "r²SCAN", "program": "our DFT code", "energy_above_hull_meV_per_atom": 36, "magnetic_order": "none"}, "notes_on_the_results": {"notes": ["Charges from +1 to −1 were calculated, in a supercell of 64 atoms whose images lie 11.3 Å apart. There, at one mean-value k-point, away from Γ, VASP relaxed six defect structures with PBEsol, and then, with r²SCAN, the best at each charge that the defect held. A relaxation stops, often at its first step in the second functional, once it is predicted to gain under 4 meV more in the first or 8 meV in the second, and that gain is counted. One that runs out of steps may have up to 50 meV left. The size correction (after Kumagai and Oba) uses a static permittivity of 15.3 to 15.9 by axis, from our DFT code's perturbation theory with r²SCAN. That functional gives this crystal a direct gap of only 0.54 eV, so the permittivity is a rough one, from a coarse k-mesh that avoids the points of high symmetry.", "Aligned by the mean electrostatic potential, HSE06's valence-band top lies 0.56 eV below r²SCAN's, and its conduction-band bottom 0.30 eV above r²SCAN's, whose gap is 0.39 eV with the supercell's settings. These values leave out spin–orbit coupling, which narrows the ground state's gap by 0.07 eV. Unless it is said below, a deep level stays put while those edges move, so its depth changes by that edge's shift.", "The level (0/−1) is shallow: no deeper state of its hole was found by a search that began in PBEsol, and a hydrogen-like model with a calculated band mass of 0.99 free-electron masses binds it by roughly 0.056 eV.", "At a charge of −1, it has 4 Pt at 2.29 to 2.33 Å, where S had 4 Pt at 2.32 to 2.36 Å.", "The remaining notes are on the crystal's structure and ground state.", "The crystal lies 36 meV per atom above another structure of this formula, a measured one (COD 1011334) in space group P4_2/mmc.", "In r²SCAN, a gap as narrow as this crystal's is often half the real one, or less."]}, "run_times": {"this_property": ["Our DFT code, r²SCAN single point (16 atoms, 36 k-points): 6 s on 4 vCPUs (AMD EPYC).", "Our DFT code, HSE06 single point with band energies (16 atoms, 54 k-points, bands at 5 k-points): 1.7 min on 16 vCPUs (AMD EPYC).", "Our DFT code, r²SCAN single point with band energies (16 atoms, 5×5×5 k-mesh, bands at 4 k-points): 14 s on 4 vCPUs (AMD EPYC).", "Our DFT code, r²SCAN DFPT permittivity and Born charges with their ground state (16 atoms, 32 k-points): 2.5 min on 16 vCPUs (AMD EPYC).", "Our DFT code, r²SCAN DFPT Γ-point phonons with their ground state (16 atoms, 32 k-points): 10 min on 16 vCPUs (AMD EPYC).", "pydefect, finite-size charge corrections, 5 runs: 1 to 2 s each on 4 vCPUs (AMD EPYC), summing to 6 s.", "Its runs, timed or not, include those on the perfect crystal, and any on an element, but not those behind its hull of competing phases."]}}